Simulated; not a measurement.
{"subject": "A step of wet etching: the Si–C bond of SiF₃–CH₃, attacked in water by OH⁻, with 4 further water molecules", "context": "The cluster is a free molecule that stands for one site of a low-k organosilicate, with no lattice to hold it. The etchant is met in TMAH, KOH and ammonia baths. Clusters and etchants are crossed systematically, so this needn't be a workable etch, and one step's rate isn't a film's etch rate.", "cluster_smiles": "F[Si:1](F)(F)[CH3:2]", "etchant_smiles": "[OH-:3]", "numbered_atoms": "1 is the centre, 2 leaves it, and 3 or an atom like it attacks. Protons on N, O, S and halogens are free to move, so the names are of the starting forms.", "total_charge": -1, "method": {"search": "A learned potential (OrbMol-v2), with a correction for the solvent that we fitted to DFT, searched at random for the complexes, intermediates and saddles, with protons passing directly or by way of the other molecules. It kept only paths on which the named etchant breaks the named bond, though a water may bind the centre too, and which leave the cluster's other bonds whole. So an attack by another of the molecules, on another bond or on a capping group may be faster. Most of that search ran on a quicker network that we taught to copy the potential, which then refined the lowest. All structures are closed shells, so no path by way of radicals, or of the solid's own electrons and holes, was searched.", "structures_and_vibrations": "B3LYP-D4 in PySCF, in a C-PCM continuum of water with SMD's radii (but at least 2 Å for metals), then converged the lowest candidates, followed each saddle downhill to both its ends by relaxations in short steps, and gave the vibrations, by differences of its forces. Its basis is def2-SVP on H to F, and def2-TZVP on heavier atoms without the main groups' f functions, with diffuse functions on N, chalcogens and halogens. Every structure, vibration and energy here is from DFT or beyond. ", "energies": "Final energies are single points by PySCF, in the def2-TZVPD basis with density fitting, in SMD's continuum of water at 25 °C, with SMD18's radii for Br and I and at least 2 Å for each metal. Elements past Kr have def2's scalar-relativistic core potentials, and there is no other relativity, no spin–orbit coupling and no counterpoise correction. The second continuum is C-PCM, with 1.2 times the van der Waals radii (1.32 Å for H, and at least 2.4 Å for metals) and no surface tensions. The values in a vacuum are on the same structures. There most ions with two or more negative charges don't bind their last electrons, which only the basis holds in. CCSD(T) is a composite estimate of its basis limit in a vacuum, with ωB97M-V's solvation energy added: Hartree–Fock in quadruple zeta, MP2's correlation extrapolated from triple and quadruple zeta (both by PySCF), and Psi4's DLPNO-CCSD(T) less its local MP2 in triple zeta, with its normal cut-offs, but for a tight one on pairs and looser ones on triples. The bases are jun-cc-pV(n+d)Z for H, B to F and Al to Cl, cc-pwCVnZ for the d block, and aug-cc-pwCVnZ less its highest diffuse shell for the heavier p block, with core potentials from Cu on. The d block's outer cores and the heavier p block's d shells are correlated, and other cores are frozen. On 14 small reactions of ours, the local approximation was 0.014 eV (0.6% of their mean size) from canonical CCSD(T) on average, and at most 0.04 eV (3%), and bound every complex a little too weakly.", "charges_and_bond_orders": "Charges, Wiberg's bond orders (both in intrinsic atomic orbitals) and frontier levels are ωB97M-V's in SMD. Atoms are numbered by their lines in that point's own structure, and angles are in degrees.", "free_energies": "A free energy adds to each method's energy the zero-point and thermal terms of a rigid rotor and harmonic oscillator, with Grimme's free-rotor entropy for soft modes, at 1 mol/L. Each state is the lowest arrangement that was found for it, with no symmetry number or entropy of conformers, so values are for one bond. Changes of conformer and of hydrogen bonds, the moves of protons away from an intermediate's centre or within the reactants' and products' complexes, and a metal's uptake of water are all taken to be fast.", "barriers_and_rates": "The barrier is the largest rise in free energy along the path, from the separate reactants, their complex, or any intermediate that is reached before that rise's top. B3LYP-D4, with estimated thermal terms, judges which minima off the path are so reached. But where such a minimum seemed deep enough to raise the barrier, and its way in lay within about 30 kJ/mol of that top, ωB97M-V at 25 °C settles it for all methods. Every method's barrier is along the path that is lowest by ωB97M-V, which needn't be its own lowest. Rates are Eyring's, with no tunnelling or recrossing. The continuum is that of pure water at 25 °C at every temperature, which is a rough stand-in for a hot or concentrated bath, and its own entropy is counted in the energy. Bringing molecules together costs a gas's entropy here, so a barrier from the separate reactants probably grows too fast with temperature, by roughly 15 kJ/mol in 100 K, and these rates give no reliable activation energy."}, "known_errors": "These calculations missed their check against measurements, in every method. On 31 measured rates of molecules in water, ωB97M-V's barriers are 13 kJ/mol (17%) off on average, which is over a hundredfold in rate. It orders 49 of 53 clearly different pairs of molecules' rates rightly, but its differences are about as far off as the measured ones are large. Against 19 etch rates of Si, Ge and their compounds, each taken as one site's barrier, it's 27 kJ/mol (30%) off, and orders only 16 of 21 clear pairs rightly, so it doesn't predict selectivities. Its 22 activation energies are 30 kJ/mol (51%) too low on average. No molecule tested an oxidation, fluoride's attack on Si, or any bond of Si or Ge but Si–O, and nothing tested HfO₂, ZrO₂, a low-k film or any III–V compound but AlN. Water's own path also runs in such a bath, so a barrier above water's doesn't mean that this etchant slows the step. In our own tests, three new searches in place of the one, with an earlier and less thorough way of following them up, moved 102 barriers by 4 kJ/mol (6%) on average, 13 of them by over 10, and by at most 26. Converging and vibrating the structures again in a triple-zeta basis on every atom moved 21 smaller cases' barriers by 1.2 kJ/mol (1.4%) on average, and by at most 4. The forces leave out the grid's response. Adding it, on a finer grid, moved 34 structures' free energies by 0.3 kJ/mol on average (0.4% of a typical barrier), and by at most 3.", "separate_reactants": {"about": "The zero of every level is the cluster alone at 1 mol/L, and the etchant together with its waters at 1 mol/L, each in the continuum. The etchant's waters are arranged as in a further search, for forms with fewer hydrogen bonds, whose softer vibrations lower the free energy. ", "cluster": {"centre": "Si2", "centre's_charge": 2.04, "centre's_neighbours": [{"atoms": "Si2–C1", "group": "CH₃, which leaves", "length_ang": 1.815, "bond_order": 0.85, "charge": -0.97}, {"atoms": "Si2–F3", "group": "F", "length_ang": 1.599, "bond_order": 0.65, "charge": -0.57, "hydrogen_bonds_accepted": 0, "angle_from_the_leaving_atom": 113}, {"atoms": "Si2–F4", "group": "F", "length_ang": 1.599, "bond_order": 0.65, "charge": -0.57, "hydrogen_bonds_accepted": 0, "angle_from_the_leaving_atom": 113}, {"atoms": "Si2–F5", "group": "F", "length_ang": 1.599, "bond_order": 0.65, "charge": -0.57, "hydrogen_bonds_accepted": 0, "angle_from_the_leaving_atom": 113}], "highest_filled_eV": -12.514, "lowest_empty_eV": 0.85}, "etchant_with_its_waters": {"molecules": "OH⁻ + 4 H₂O", "highest_filled_eV": -9.997}}, "mechanism": "associative: the centre takes a new group, and the bond breaks afterwards", "lowest_path_found": [{"point": "the reactants' complex", "molecules": "SiCH₃F₃ + OH⁻ + 4 H₂O", "free_energy_at_25_C_kJ_per_mol": {"ωB97M-V": 40.6, "PBE0-D3(BJ)": 39.6, "r²SCAN-D4": 36.9, "LC-ωPBE-D3(BJ)": 44.3, "CCSD(T)": 44.9, "ωB97M-V in C-PCM": 39.6}, "energy_without_thermal_terms_by_ωB97M-V_kJ_per_mol": -16.3, "centre": "Si2", "centre's_charge": 2.02, "centre's_neighbours": [{"atoms": "Si2–C5", "group": "CH₃, which leaves", "length_ang": 1.815, "bond_order": 0.85, "charge": -0.96}, {"atoms": "Si2–F1", "group": "F", "length_ang": 1.602, "bond_order": 0.65, "charge": -0.58, "hydrogen_bonds_accepted": 0, "angle_from_the_leaving_atom": 112}, {"atoms": "Si2–F3", "group": "F", "length_ang": 1.6, "bond_order": 0.65, "charge": -0.57, "hydrogen_bonds_accepted": 0, "angle_from_the_leaving_atom": 114}, {"atoms": "Si2–F4", "group": "F", "length_ang": 1.596, "bond_order": 0.66, "charge": -0.57, "hydrogen_bonds_accepted": 0, "angle_from_the_leaving_atom": 114}]}, {"point": "saddle 1", "what": "Between the two ends of its descents, Si2–O6 forms and H21 moves from O6 to O10.", "unstable_mode_per_cm": "149i", "that_mode_mostly_changes": ["Si2–O6"], "free_energy_at_25_C_kJ_per_mol": {"ωB97M-V": 38.1, "PBE0-D3(BJ)": 39.3, "r²SCAN-D4": 36.0, "LC-ωPBE-D3(BJ)": 42.7, "CCSD(T)": 42.1, "ωB97M-V in C-PCM": 36.0}, "energy_without_thermal_terms_by_ωB97M-V_kJ_per_mol": -16.5, "note": "By ωB97M-V, with the thermal terms, it lies under a neighbouring minimum, and so is no barrier from that side.", "centre": "Si2", "centre's_charge": 2.02, "centre's_neighbours": [{"atoms": "Si2–C5", "group": "CH₃, which leaves", "length_ang": 1.815, "bond_order": 0.85, "charge": -0.96}, {"atoms": "Si2–F1", "group": "F", "length_ang": 1.606, "bond_order": 0.64, "charge": -0.58, "hydrogen_bonds_accepted": 0, "angle_from_the_leaving_atom": 111}, {"atoms": "Si2–F3", "group": "F", "length_ang": 1.602, "bond_order": 0.65, "charge": -0.57, "hydrogen_bonds_accepted": 0, "angle_from_the_leaving_atom": 115}, {"atoms": "Si2–F4", "group": "F", "length_ang": 1.598, "bond_order": 0.66, "charge": -0.57, "hydrogen_bonds_accepted": 0, "angle_from_the_leaving_atom": 116}, {"atoms": "Si2–O6", "group": "OH₂", "length_ang": 3.214, "bond_order": 0.04, "charge": -0.83, "hydrogen_bonds_accepted": 1, "angle_from_the_leaving_atom": 81}], "other_imaginary_modes_counted_as_real_per_cm": ["22i"]}, {"point": "intermediate 1", "what": "an adduct", "molecules": "SiCH₄OF₃⁻ + 4 H₂O", "free_energy_at_25_C_kJ_per_mol": {"ωB97M-V": -38.6, "PBE0-D3(BJ)": -32.2, "r²SCAN-D4": -34.3, "LC-ωPBE-D3(BJ)": -32.3, "CCSD(T)": -32.3, "ωB97M-V in C-PCM": -45.2}, "energy_without_thermal_terms_by_ωB97M-V_kJ_per_mol": -118.8, "centre": "Si2", "centre's_charge": 1.9, "centre's_neighbours": [{"atoms": "Si2–C5", "group": "CH₃, which leaves", "length_ang": 1.866, "bond_order": 0.78, "charge": -0.94}, {"atoms": "Si2–F1", "group": "F", "length_ang": 1.667, "bond_order": 0.57, "charge": -0.59, "hydrogen_bonds_accepted": 1, "angle_from_the_leaving_atom": 118}, {"atoms": "Si2–F3", "group": "F", "length_ang": 1.73, "bond_order": 0.49, "charge": -0.67, "hydrogen_bonds_accepted": 0, "angle_from_the_leaving_atom": 95}, {"atoms": "Si2–F4", "group": "F", "length_ang": 1.745, "bond_order": 0.46, "charge": -0.64, "hydrogen_bonds_accepted": 1, "angle_from_the_leaving_atom": 92}, {"atoms": "Si2–O6", "group": "OH", "length_ang": 1.687, "bond_order": 0.69, "charge": -0.88, "hydrogen_bonds_accepted": 1, "angle_from_the_leaving_atom": 124}]}, {"point": "saddle 2", "what": "Between the two ends of its descents, Si2–O10 forms.", "unstable_mode_per_cm": "64i", "that_mode_mostly_changes": ["Si2–O10"], "free_energy_at_25_C_kJ_per_mol": {"ωB97M-V": 2.8, "PBE0-D3(BJ)": 16.1, "r²SCAN-D4": 10.4, "LC-ωPBE-D3(BJ)": 11.7, "CCSD(T)": 13.3, "ωB97M-V in C-PCM": -4.7}, "energy_without_thermal_terms_by_ωB97M-V_kJ_per_mol": -72.2, "centre": "Si2", "centre's_charge": 1.87, "centre's_neighbours": [{"atoms": "Si2–C5", "group": "CH₃, which leaves", "length_ang": 1.896, "bond_order": 0.74, "charge": -0.92}, {"atoms": "Si2–F1", "group": "F", "length_ang": 1.675, "bond_order": 0.54, "charge": -0.64, "hydrogen_bonds_accepted": 0, "angle_from_the_leaving_atom": 100}, {"atoms": "Si2–F3", "group": "F", "length_ang": 1.75, "bond_order": 0.47, "charge": -0.62, "hydrogen_bonds_accepted": 1, "angle_from_the_leaving_atom": 90}, {"atoms": "Si2–F4", "group": "F", "length_ang": 1.7, "bond_order": 0.53, "charge": -0.64, "hydrogen_bonds_accepted": 0, "angle_from_the_leaving_atom": 165}, {"atoms": "Si2–O8", "group": "OH", "length_ang": 1.743, "bond_order": 0.6, "charge": -0.9, "hydrogen_bonds_accepted": 1, "angle_from_the_leaving_atom": 93}, {"atoms": "Si2–O10", "group": "OH₂", "length_ang": 2.472, "bond_order": 0.16, "charge": -0.78, "hydrogen_bonds_accepted": 0, "angle_from_the_leaving_atom": 87}], "other_imaginary_modes_counted_as_real_per_cm": ["8i"]}, {"point": "intermediate 2", "what": "an adduct", "molecules": "SiCH₆O₂F₃⁻ + 3 H₂O", "free_energy_at_25_C_kJ_per_mol": {"ωB97M-V": -0.2, "PBE0-D3(BJ)": 12.8, "r²SCAN-D4": 6.2, "LC-ωPBE-D3(BJ)": 5.2, "CCSD(T)": 11.7, "ωB97M-V in C-PCM": -5.8}, "energy_without_thermal_terms_by_ωB97M-V_kJ_per_mol": -76.0, "centre": "Si2", "centre's_charge": 1.86, "centre's_neighbours": [{"atoms": "Si2–C5", "group": "CH₃, which leaves", "length_ang": 1.904, "bond_order": 0.72, "charge": -0.92}, {"atoms": "Si2–F1", "group": "F", "length_ang": 1.7, "bond_order": 0.51, "charge": -0.65, "hydrogen_bonds_accepted": 0, "angle_from_the_leaving_atom": 99}, {"atoms": "Si2–F3", "group": "F", "length_ang": 1.723, "bond_order": 0.49, "charge": -0.66, "hydrogen_bonds_accepted": 0, "angle_from_the_leaving_atom": 92}, {"atoms": "Si2–F4", "group": "F", "length_ang": 1.72, "bond_order": 0.51, "charge": -0.65, "hydrogen_bonds_accepted": 0, "angle_from_the_leaving_atom": 169}, {"atoms": "Si2–O8", "group": "OH", "length_ang": 1.786, "bond_order": 0.53, "charge": -0.86, "hydrogen_bonds_accepted": 2, "angle_from_the_leaving_atom": 93}, {"atoms": "Si2–O10", "group": "OH₂", "length_ang": 2.111, "bond_order": 0.28, "charge": -0.72, "hydrogen_bonds_accepted": 0, "angle_from_the_leaving_atom": 88}]}, {"point": "saddle 3", "what": "Between the two ends of its descents, Si2–C5 breaks and H21 moves from O10 to C5.", "unstable_mode_per_cm": "1512i", "that_mode_mostly_changes": ["C5–H21", "O10–H21"], "free_energy_at_25_C_kJ_per_mol": {"ωB97M-V": 98.3, "PBE0-D3(BJ)": 102.5, "r²SCAN-D4": 89.8, "LC-ωPBE-D3(BJ)": 100.9, "CCSD(T)": 113.5, "ωB97M-V in C-PCM": 91.5}, "energy_without_thermal_terms_by_ωB97M-V_kJ_per_mol": 35.4, "centre": "Si2", "centre's_charge": 1.93, "centre's_neighbours": [{"atoms": "Si2–C5", "group": "CH₃, which leaves", "length_ang": 2.18, "bond_order": 0.37, "charge": -0.91}, {"atoms": "Si2–F1", "group": "F", "length_ang": 1.683, "bond_order": 0.54, "charge": -0.63, "hydrogen_bonds_accepted": 0, "angle_from_the_leaving_atom": 91}, {"atoms": "Si2–F3", "group": "F", "length_ang": 1.699, "bond_order": 0.51, "charge": -0.65, "hydrogen_bonds_accepted": 0, "angle_from_the_leaving_atom": 88}, {"atoms": "Si2–F4", "group": "F", "length_ang": 1.704, "bond_order": 0.5, "charge": -0.65, "hydrogen_bonds_accepted": 0, "angle_from_the_leaving_atom": 87}, {"atoms": "Si2–O8", "group": "OH", "length_ang": 1.74, "bond_order": 0.58, "charge": -0.85, "hydrogen_bonds_accepted": 2, "angle_from_the_leaving_atom": 173}, {"atoms": "Si2–O10", "group": "OH₂", "length_ang": 1.837, "bond_order": 0.43, "charge": -0.83, "hydrogen_bonds_accepted": 0, "angle_from_the_leaving_atom": 79}], "other_changing_bonds": [{"atoms": "C5–H21", "length_ang": 1.424, "bond_order": 0.35}, {"atoms": "O10–H21", "length_ang": 1.22, "bond_order": 0.4}], "other_imaginary_modes_counted_as_real_per_cm": ["28i"]}, {"point": "the products' complex", "molecules": "SiH₂O₂F₃⁻ + CH₄ + 3 H₂O", "free_energy_at_25_C_kJ_per_mol": {"ωB97M-V": -144.9, "PBE0-D3(BJ)": -131.8, "r²SCAN-D4": -141.1, "LC-ωPBE-D3(BJ)": -139.2, "CCSD(T)": -143.3, "ωB97M-V in C-PCM": -155.4}, "energy_without_thermal_terms_by_ωB97M-V_kJ_per_mol": -210.7, "centre": "Si2", "centre's_charge": 2.0, "centre's_neighbours": [{"atoms": "Si2–C5", "group": "CH₄, which leaves", "length_ang": 4.102, "bond_order": 0, "charge": -0.67}, {"atoms": "Si2–F1", "group": "F", "length_ang": 1.718, "bond_order": 0.5, "charge": -0.66, "hydrogen_bonds_accepted": 0}, {"atoms": "Si2–F3", "group": "F", "length_ang": 1.644, "bond_order": 0.59, "charge": -0.61, "hydrogen_bonds_accepted": 0}, {"atoms": "Si2–F4", "group": "F", "length_ang": 1.689, "bond_order": 0.51, "charge": -0.65, "hydrogen_bonds_accepted": 0}, {"atoms": "Si2–O6", "group": "OH", "length_ang": 1.674, "bond_order": 0.69, "charge": -0.89, "hydrogen_bonds_accepted": 1}, {"atoms": "Si2–O10", "group": "OH", "length_ang": 1.676, "bond_order": 0.68, "charge": -0.88, "hydrogen_bonds_accepted": 1}]}], "barrier": {"at_25_C_kJ_per_mol": {"ωB97M-V": 136.9, "PBE0-D3(BJ)": 134.7, "r²SCAN-D4": 124.1, "LC-ωPBE-D3(BJ)": 133.2, "CCSD(T)": 145.7, "ωB97M-V in C-PCM": 136.8}, "range_over_the_methods_kJ_per_mol": 21.6, "that_range_as_percent_of_ωB97M-V's_barrier": 16, "by_ωB97M-V_it_runs": "from intermediate 1 to saddle 3", "its_parts_by_ωB97M-V_kJ_per_mol": {"energy_in_a_vacuum": 190.1, "the_continuum": -36.0, "zero_point_energy": -16.7, "thermal_enthalpy": 0.1, "minus_T_times_entropy": -0.6}, "the_same_rise_by_the_structures'_B3LYP-D4_kJ_per_mol": 151.7}, "rates": [{"celsius": 25, "barrier_by_ωB97M-V_kJ_per_mol": 136.9, "log10_of_the_rate_per_second_with_1_mol_per_L_of_etchant": {"ωB97M-V": -11.2, "PBE0-D3(BJ)": -10.8, "r²SCAN-D4": -8.9, "LC-ωPBE-D3(BJ)": -10.5, "CCSD(T)": -12.7, "ωB97M-V in C-PCM": -11.2}, "log10_of_the_dilute_rate_constant_from_the_separate_reactants_by_ωB97M-V_L_per_mol_s": -4.4}, {"celsius": 80, "barrier_by_ωB97M-V_kJ_per_mol": 137.0, "log10_of_the_rate_per_second_with_1_mol_per_L_of_etchant": {"ωB97M-V": -7.4, "PBE0-D3(BJ)": -7.1, "r²SCAN-D4": -5.5, "LC-ωPBE-D3(BJ)": -6.8, "CCSD(T)": -8.7, "ωB97M-V in C-PCM": -7.4}}], "another_path": {"mechanism": "associative: the centre takes a new group, and the bond breaks afterwards", "points": ["the reactants' complex", "saddle 1", "intermediate 1", {"point": "saddle 4", "what": "Between the two ends of its descents, Si2–O10 forms, Si2–C5 breaks and H21 moves from O10 to C5.", "unstable_mode_per_cm": "1487i", "that_mode_mostly_changes": ["C5–H21", "O10–H21"], "free_energy_at_25_C_kJ_per_mol": {"ωB97M-V": 98.5, "PBE0-D3(BJ)": 101.1, "r²SCAN-D4": 90.2, "LC-ωPBE-D3(BJ)": 101.6, "CCSD(T)": 112.0, "ωB97M-V in C-PCM": 88.0}, "energy_without_thermal_terms_by_ωB97M-V_kJ_per_mol": 34.1, "centre": "Si2", "centre's_charge": 1.94, "centre's_neighbours": [{"atoms": "Si2–C5", "group": "CH₃, which leaves", "length_ang": 2.207, "bond_order": 0.35, "charge": -0.91}, {"atoms": "Si2–F1", "group": "F", "length_ang": 1.686, "bond_order": 0.53, "charge": -0.64, "hydrogen_bonds_accepted": 0, "angle_from_the_leaving_atom": 87}, {"atoms": "Si2–F3", "group": "F", "length_ang": 1.693, "bond_order": 0.51, "charge": -0.65, "hydrogen_bonds_accepted": 0, "angle_from_the_leaving_atom": 89}, {"atoms": "Si2–F4", "group": "F", "length_ang": 1.7, "bond_order": 0.5, "charge": -0.65, "hydrogen_bonds_accepted": 0, "angle_from_the_leaving_atom": 88}, {"atoms": "Si2–O8", "group": "OH", "length_ang": 1.723, "bond_order": 0.61, "charge": -0.89, "hydrogen_bonds_accepted": 1, "angle_from_the_leaving_atom": 175}, {"atoms": "Si2–O10", "group": "OH₂", "length_ang": 1.858, "bond_order": 0.42, "charge": -0.84, "hydrogen_bonds_accepted": 0, "angle_from_the_leaving_atom": 78}], "other_changing_bonds": [{"atoms": "C5–H21", "length_ang": 1.423, "bond_order": 0.35}, {"atoms": "O10–H21", "length_ang": 1.211, "bond_order": 0.41}]}, "the products' complex"], "barrier_at_25_C_kJ_per_mol": {"ωB97M-V": 137.2, "PBE0-D3(BJ)": 133.3, "r²SCAN-D4": 124.5, "LC-ωPBE-D3(BJ)": 133.9, "CCSD(T)": 144.3, "ωB97M-V in C-PCM": 133.2}}, "net_reaction": {"about": "That bond's reaction with the neutral reagent, between separate molecules in the continuum with no explicit water, each at 1 mol/L but for water, which is pure. Against eight measured equilibria, ωB97M-V's net reactions are 28 kJ/mol (109%) too favourable for the four in which HF replaces a borate's OH, and 6 (47%) off on average for the rest.", "smiles": "C[Si](F)(F)F + O >> C + O[Si](F)(F)F", "free_energy_at_25_C_kJ_per_mol": {"ωB97M-V": -81.3, "PBE0-D3(BJ)": -76.2, "r²SCAN-D4": -86.6, "LC-ωPBE-D3(BJ)": -76.2, "CCSD(T)": -84.9, "ωB97M-V in C-PCM": -90.8}, "energy_without_thermal_terms_by_ωB97M-V_kJ_per_mol": -70.7}, "starts_in_the_search": 7697, "series": ["Si–CH₃, with OH or F on the centre, in which what changes is the number of F groups on the centre", "SiF₃ bound to an organic group, in which what changes is the group that leaves", "SiF₃ bound to a bridging C, in which what changes is the group that leaves", "SiF₃–CH₃ with each etchant"], "structures_ang": {"the separate cluster": ["C -0.373 -0.771 -0.523", "Si 0.302 0.623 0.422", "F 0.434 0.323 1.987", "F 1.766 1.061 -0.048", "F -0.587 1.948 0.321", "H 0.281 -1.651 -0.417", "H -0.444 -0.506 -1.590", "H -1.378 -1.027 -0.152"], "the reactants' complex": ["F 0.279 -2.158 2.444", "Si 1.004 -1.222 1.364", "F 0.809 0.261 1.936", "F 0.090 -1.337 0.061", "C 2.739 -1.691 1.110", "O -0.594 1.752 -1.289", "O -2.116 -0.122 -2.225", "O -1.652 1.837 1.076", "O 1.911 1.048 -1.028", "O -3.236 -0.352 0.342", "H 3.215 -1.022 0.379", "H 3.284 -1.627 2.065", "H 2.794 -2.727 0.741", "H -0.675 2.578 -1.788", "H -1.493 0.625 -1.903", "H -1.531 -0.849 -2.484", "H -1.222 1.854 0.147", "H -0.940 1.547 1.666", "H 0.942 1.324 -1.155", "H 2.021 0.270 -1.592", "H -2.725 0.403 0.716", "H -2.904 -0.393 -0.584"], "saddle 1": ["F -2.962 -2.629 0.712", "Si -2.066 -1.340 0.372", "F -2.089 -0.501 1.736", "F -2.953 -0.536 -0.685", "C -0.414 -1.834 -0.195", "O -0.831 1.586 -0.124", "O 0.825 -0.152 2.884", "O 2.322 0.307 -1.584", "O -0.183 0.805 -2.727", "O 1.576 1.171 0.751", "H -0.503 -2.404 -1.133", "H 0.223 -0.958 -0.365", "H 0.052 -2.478 0.567", "H -1.368 2.026 0.548", "H 1.125 0.367 2.066", "H -0.140 -0.183 2.810", "H 2.081 0.670 -0.658", "H 3.034 0.880 -1.906", "H -0.601 1.128 -1.901", "H 0.736 0.607 -2.433", "H 0.102 1.481 0.273", "H 2.034 1.988 0.994"], "intermediate 1": ["F 1.568 -0.705 -0.070", "Si 1.250 0.718 -0.877", "F 1.582 -0.118 -2.355", "F 0.805 1.402 0.666", "C 2.638 1.947 -1.083", "O -0.336 0.994 -1.381", "O -0.893 0.287 2.507", "O -2.514 0.293 0.190", "O -2.400 -2.441 0.079", "O -0.103 -2.275 1.629", "H 3.388 1.791 -0.288", "H 2.258 2.974 -0.961", "H 3.145 1.871 -2.055", "H -0.502 0.677 -2.282", "H -0.653 -0.656 2.361", "H -0.251 0.764 1.941", "H -2.109 0.340 1.086", "H -1.776 0.579 -0.399", "H -2.502 -1.455 0.030", "H -2.245 -2.725 -0.835", "H 0.541 -1.839 1.040", "H -0.892 -2.424 1.055"], "saddle 2": ["F 0.299 -3.031 0.794", "Si -0.233 -1.523 0.296", "F -0.410 -1.997 -1.379", "F -1.881 -1.918 0.431", "C 1.430 -0.708 -0.109", "O 0.722 1.593 2.564", "O -1.095 -0.231 -3.282", "O -0.340 -0.741 1.850", "O 0.141 2.791 0.192", "O -1.321 0.534 -0.540", "H 2.001 -0.487 0.807", "H 2.037 -1.389 -0.728", "H 1.320 0.232 -0.668", "H 1.666 1.451 2.724", "H -0.840 -0.999 -2.725", "H -1.933 -0.488 -3.696", "H -1.193 -0.871 2.288", "H 0.360 0.696 2.313", "H 0.947 2.853 -0.343", "H 0.439 2.422 1.063", "H -1.332 0.477 -1.517", "H -0.786 1.336 -0.336"], "intermediate 2": ["F 1.986 -1.862 0.651", "Si 0.425 -1.229 0.883", "F -0.221 -2.783 1.251", "F 0.683 -1.034 2.573", "C -0.196 -1.334 -0.913", "O -0.312 2.408 -0.631", "O 2.893 0.845 -1.204", "O 0.958 0.465 0.691", "O -2.682 1.157 -0.285", "O -1.483 -0.516 1.438", "H -1.276 -1.548 -0.963", "H 0.316 -2.161 -1.432", "H -0.011 -0.416 -1.492", "H 0.046 2.410 -1.531", "H 2.212 0.656 -0.509", "H 3.360 0.006 -1.324", "H 1.308 0.831 1.516", "H 0.183 1.682 -0.155", "H -2.945 0.685 -1.090", "H -1.869 1.670 -0.537", "H -1.434 -0.024 2.272", "H -1.939 0.091 0.788"], "saddle 3": ["F -2.377 0.999 1.126", "Si -1.180 0.302 0.170", "F -1.813 1.065 -1.209", "F -0.609 -0.601 1.498", "C -2.484 -1.388 -0.273", "O 2.368 0.723 1.500", "O 2.196 -1.668 0.181", "O 0.018 1.540 0.417", "O 1.571 2.195 -1.755", "O -0.098 -0.676 -0.948", "H -2.810 -1.601 0.754", "H -2.283 -2.386 -0.716", "H -3.310 -0.957 -0.854", "H 3.049 1.302 1.126", "H 2.357 -0.846 0.711", "H 2.065 -2.368 0.838", "H -0.335 2.348 0.816", "H 1.510 1.072 1.141", "H 0.992 1.954 -0.992", "H 1.649 1.375 -2.263", "H -1.151 -1.262 -0.758", "H 0.673 -1.122 -0.510"], "the products' complex": ["F 1.140 -2.170 2.038", "Si -0.278 -1.213 1.883", "F -0.764 -1.730 3.366", "F -1.675 -0.273 1.752", "C 1.898 -0.062 -1.397", "O -0.763 -2.093 0.544", "O -2.119 -0.942 -1.616", "O -0.146 2.473 0.575", "O -1.333 1.743 -1.781", "O 0.643 0.185 1.808", "H 0.892 -0.503 -1.399", "H 2.328 -0.118 -2.408", "H 1.832 0.989 -1.083", "H -0.137 -2.781 0.277", "H -1.640 -1.328 -0.852", "H -1.820 -0.007 -1.658", "H -0.782 2.906 1.165", "H 0.127 1.649 1.051", "H -0.896 2.013 -0.934", "H -0.644 1.840 -2.455", "H 1.600 0.036 1.817", "H 2.537 -0.614 -0.694"], "saddle 4": ["F -1.670 2.296 -0.682", "Si -1.252 0.668 -0.548", "F -0.060 1.029 0.600", "F -2.489 0.230 -1.628", "C -2.723 0.540 1.093", "O 3.222 -0.533 0.722", "O 1.016 -2.010 1.342", "O -0.054 0.636 -1.786", "O 2.573 0.932 -1.473", "O -1.146 -1.127 -0.082", "H -2.336 1.324 1.758", "H -3.048 -0.283 1.763", "H -3.634 0.887 0.587", "H 1.592 0.814 -1.620", "H 1.830 -1.481 1.137", "H 0.862 -1.876 2.289", "H -0.398 0.385 -2.653", "H 3.983 -1.089 0.497", "H 3.023 -0.017 -0.104", "H 2.992 0.612 -2.286", "H -1.942 -0.555 0.630", "H -0.342 -1.381 0.442"]}, "run_times": ["search by a learned potential (OrbMol-v2) plus a model of solvation, 2 runs (14 to 22 atoms): 384 to 1,639 s each on 16 vCPUs (AMD EPYC).", "convergence of saddles, with the descents to their ends, by B3LYP-D4 in C-PCM water, in PySCF, 4 runs (22 atoms): 382 to 966 s each on 8 vCPUs (AMD EPYC, Intel Xeon).", "relaxation of the lowest candidates by B3LYP-D4 in C-PCM water, in PySCF, 4 runs (22 atoms): 217 to 321 s each on 8 vCPUs (AMD EPYC, Intel Xeon).", "vibrations by B3LYP-D4 in C-PCM water, in PySCF, 8 runs (22 atoms): 326 to 586 s each on 16 vCPUs (AMD EPYC, Intel Xeon).", "def2-TZVPD single points in PySCF, in four functionals in SMD water, and in ωB97M-V also in C-PCM and a vacuum, 14 runs (3 to 22 atoms): 18 to 638 s each on 4 vCPUs (AMD EPYC, Intel Xeon).", "search by a learned potential (OrbMol-v2) plus a model of solvation, 4 runs (3 to 8 atoms): 10 to 93 s each on 4 vCPUs (AMD EPYC).", "relaxation of the lowest candidates by B3LYP-D4 in C-PCM water, in PySCF, 5 runs (3 to 14 atoms): 16 to 130 s each on 4 vCPUs (AMD EPYC).", "vibrations by B3LYP-D4 in C-PCM water, in PySCF, 5 runs (3 to 14 atoms): 7 to 258 s each on 4 vCPUs (AMD EPYC, Intel Xeon).", "search by a learned potential (OrbMol-v2) plus a model of solvation, with no result as it stopped with an error: 64 s on 16 vCPUs (AMD EPYC)."]}